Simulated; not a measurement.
{"series": "Ir(Cp)* → Ir* + (Cp)* (Cp is cyclopentadienyl, C5H5) on Ir(111)", "what_changes": "the layer that covers the face", "about": "These values are gathered from the members' own records, and the series may have further members that aren't given here. A pair of members is compared in the methods that have both. The methods disagree on it if two put it in opposite orders, each by more than any stated margin, and it's otherwise too close to tell if one is within that margin. Signs are counted likewise. A percentage is null where the mean size is within the margin. Agreement between methods doesn't show that they're right.", "quantities": [{"quantity": "the top above the reactants, in eV", "methods_and_checks": ["Plane-wave PAW DFT. rev-vdW-DF2 made the structures and vibrations, from starts that learned potentials proposed, and r²SCAN+rVV10, optB88-vdW and RPBE are single points on those structures. optB88-vdW is close kin to rev-vdW-DF2, so their agreement shows little. RPBE has no dispersion, so it binds large fragments too weakly, to the slab and to each other. A star marks what is adsorbed. Energies are electronic, with no zero-point energy unless they say so. PET-MAD ran with D3 dispersion. A covered cell keeps its whole layer, and no barrier to getting through that is counted. Against 15 barriers of small molecules on Ru, Rh, Ir and NiAl, derived from measurements (three are those of functionals that match molecular beams, one of them RPBE), the mean absolute error was 0.41 eV (46% of the mean size) in rev-vdW-DF2, 0.50 (55%) in r²SCAN+rVV10, 0.35 (39%) in optB88-vdW and 0.16 (18%) in RPBE. On average rev-vdW-DF2 put the 7 from the gas 0.56 eV (77%) too low, the 5 splittings on the surface 0.29 eV (31%) too low and the 3 recombinations 0.28 eV (22%) too high. In rev-vdW-DF2, 29 differences between them of over 0.2 eV (0.87 on average) were 58% off, and 86% had the right sign. So rev-vdW-DF2 missed our pass mark (0.2 eV and 25%, with differences under 50% off and 85% right in sign). RPBE met it. Trends between faces are barely tested. No measured case had a halogen, a precursor or a large ligand, or was on Mo or a silicide. That check is of clean faces. Among spectators only two values were checked, water's binding among O on Ru and CO's barrier to burning among O on Rh (with 0.44 of a layer, against the measured 0.5), and the mean absolute error was 0.18 eV (20% of the mean size) in rev-vdW-DF2, 0.33 (37%) in r²SCAN+rVV10, 0.18 (21%) in optB88-vdW and 0.27 (30%) in RPBE. These are too few for a pass."], "members": [{"member": "none", "rev-vdW-DF2": 1.16, "r²SCAN+rVV10": 1.19, "optB88-vdW": 1.24, "RPBE": 1.9}, {"member": "N*, 4 in the cell, or 3.9 a nm²", "rev-vdW-DF2": 1.66, "r²SCAN+rVV10": 1.81, "optB88-vdW": 1.69, "RPBE": 2.38}, {"member": "O*, 6 in the cell, or 5.8 a nm²", "rev-vdW-DF2": 2.27, "r²SCAN+rVV10": 2.3, "optB88-vdW": 2.35, "RPBE": 3.18}], "agreement": {"margin": 0.05, "all methods but RPBE": {"on_each_member's_sign": {"agree": 3, "disagree": 0}, "on_each_pair's_order": {"agree": 3, "disagree": 0}}, "all methods": {"on_each_member's_sign": {"agree": 3, "disagree": 0}, "on_each_pair's_order": {"agree": 3, "disagree": 0}}, "r²SCAN+rVV10 against rev-vdW-DF2": {"on_each_member's_sign": {"agree": 3, "disagree": 0}, "on_each_pair's_order": {"agree": 3, "disagree": 0}, "mean_difference": 0.07, "mean_absolute_difference_as_percent_of_the_mean_size": 4.1, "mean_absolute_difference_in_changes_between_members_as_percent_of_their_mean_size": 10.8}, "optB88-vdW against rev-vdW-DF2": {"on_each_member's_sign": {"agree": 3, "disagree": 0}, "on_each_pair's_order": {"agree": 3, "disagree": 0}, "mean_difference": 0.0633, "mean_absolute_difference_as_percent_of_the_mean_size": 3.7, "mean_absolute_difference_in_changes_between_members_as_percent_of_their_mean_size": 4.5}, "RPBE against rev-vdW-DF2": {"on_each_member's_sign": {"agree": 3, "disagree": 0}, "on_each_pair's_order": {"agree": 3, "disagree": 0}, "mean_difference": 0.79, "mean_absolute_difference_as_percent_of_the_mean_size": 46.6, "mean_absolute_difference_in_changes_between_members_as_percent_of_their_mean_size": 17.1}}}]}